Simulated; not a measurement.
{"material": "amorphous Hf₀.₈Ge₀.₂O₂ on Si₃Ge", "family": "amorphous insulators on silicon, germanium and other cubic channels", "design": {"channel": "Si3Ge", "host": "Hf", "guest": "Ge", "share": 0.2, "nitrogen": 0}, "what": "one periodic stack of amorphous Hf₀.₈Ge₀.₂O₂ and Si₃Ge(001), with two interfaces", "formula": "Hf32Ge32O96Si64", "method": "A stack is periodic, with two abrupt interfaces on Si₃Ge(001), and has no native oxide, interlayer, hydrogen or fixed charge. The insulator has just enough extra anions to take the electrons of the faces' cut bonds. The channel is an unstrained, ordered cell of eight atoms, and not a random alloy. The insulator was melted and quenched between the faces by the learned potential PET-MAD, with every mass set to 25 u, under restraints that keep the channel whole, its back bonds free of anions, the anions apart and the film unpolarised. Then r²SCAN relaxed it for up to about eight steps at one k-point, with the channel's inner planes held, and lined up the two sides by the potentials at their atoms. The insulator's edges are medians over 6 cells of the glass alone, which PET-MAD quenched and r²SCAN relaxed. They are from PBE0 with 1/ε∞ of exact exchange, in one snapshot of PET-MAD's zero-point and 300 K vibrations. The channel's edges are HSE06's at r²SCAN's lattice, with the valence edge raised as spin–orbit coupling raises r²SCAN's. The code is our DFT code, but for the channel's lattice and spin–orbit shift and the glass's ε∞, which are VASP's.", "check_against_measurements": {"summary": "This method failed its check, against internal photoemission from one group on 12 channels and photoemission from seven groups on silicon. Between channels, a change in the insulator's conduction edge over the channel's valence edge was 0.68 eV off (root mean square), where 0.5 was allowed and predicting no change gives 0.70. A change of insulator was 0.69 eV off for electrons, against 0.64, and 0.87 for holes, against 0.92. Without silica, both were about twice as far off as predicting no change. Against internal photoemission, the conduction edges of insulators other than silica lay 0.5 eV too low on silicon, on average, and 0.5 eV too high on germanium. Barriers for holes were 0.7 eV too high on average, and Al₂O₃'s and HfO₂'s on silicon 0.9 to 2.3 eV too high. Nine of the alloy channels weren't compared, SiGe among them. The channel's gap, which the barrier for electrons subtracts, is unchecked, as are the density, the permittivity and the bonds.", "properties": {}}, "caveats": ["The potential feels no long-range field, and it sets where the ions near the interface end up, and so the interface's dipole. Melting eight pairs again in r²SCAN moved their mean barriers by up to 0.7 eV, and the standard errors leave that out.", "A stack has a gap if r²SCAN gives it over 0.3 eV at its one k-point. The others are averaged in, and the mean is unsound if they are the majority.", "By our own rule, a cell is partly crystallised if its cations' strongest Bragg peak is over half a perfect crystal's. Glassy ones have 0.15 to 0.4 of it, and some lie between.", "The hybrid's gaps of these glasses can miss those of real films by about 2 eV either way. Silica's is 9.9 eV against a measured 8.9 (Afanas'ev and Stesmans, 2000)."], "against_photoemission": "This very pair wasn't compared. In the check's HfO₂ on Si, the insulator's conduction edge over the channel's valence edge is 0.65 eV below the median of 3 series of measurements (whose values span 0.1 eV), and the barrier for holes is 1.12 eV above the median of 6 series of measurements (whose values span 0.6 eV). In the check's Hf₀.₉Si₀.₁O₂ on Si, the insulator's conduction edge over the channel's valence edge is 0.25 eV below one group's measured value, and the barrier for holes is 0.63 eV above one group's measured value. This design may miss by another amount.", "this_stack": {"electron_barrier_ev": 2.898, "hole_barrier_ev": 2.256, "r2scan_gap_at_one_k_point_ev": 0.414}, "mean_of_all_stacks": {"electron_barrier_ev": 1.816, "hole_barrier_ev": 3.338, "percent_with_a_gap": 50.0}, "partly_crystallised": false, "strongest_bragg_peak_of_the_cations": 0.281, "mean_atom_of_the_channel_faces": {"bonds_to_insulator_anions": 2.125, "bonds_to_insulator_cations": 0.0, "bonds_along_the_face": 0.0, "share_with_under_four_bonds": 0.0}, "largest_force_left_ev_angstrom": 1.003, "quench_ps": 13.8, "structure_from_learned_potential": {"lattice_angstrom": [[10.99, 0.0, 0.0], [0.0, 10.99, 0.0], [0.0, 0.0, 32.637]], "sites_fractional": [["Si", 0.98, 0.9667, 0.4193], ["Si", 0.2855, 0.2889, 0.4184], ["Si", 0.0214, 0.5321, 0.4254], ["Si", 0.2523, 0.7111, 0.4272], ["Si", 0.5017, 0.0262, 0.4181], ["Si", 0.7379, 0.1636, 0.4505], ["Si", 0.5063, 0.4726, 0.4233], ["Si", 0.7698, 0.7704, 0.4342], ["Ge", 0.1213, 0.3827, 0.382], ["Si", 0.3767, 0.1397, 0.3753], ["Ge", 0.1367, 0.8616, 0.3824], ["Si", 0.39, 0.6149, 0.3809], ["Ge", 0.6319, 0.3706, 0.3754], ["Si", 0.8632, 0.1223, 0.3862], ["Ge", 0.6217, 0.8694, 0.3815], ["Si", 0.8829, 0.6396, 0.38], ["Si", 0.9942, 0.248, 0.3413], ["Ge", 0.2505, 0.0009, 0.3378], ["Si", 0.0054, 0.7523, 0.3362], ["Ge", 0.2522, 0.5012, 0.3372], ["Si", 0.5041, 0.2525, 0.3337], ["Ge", 0.7479, 0.0, 0.3383], ["Si", 0.499, 0.7483, 0.3375], ["Ge", 0.7606, 0.5079, 0.3375], ["Si", 0.1236, 0.1264, 0.2946], ["Si", 0.3764, 0.3736, 0.2946], ["Si", 0.1236, 0.6264, 0.2946], ["Si", 0.3764, 0.8736, 0.2946], ["Si", 0.6236, 0.1264, 0.2946], ["Si", 0.8764, 0.3736, 0.2946], ["Si", 0.6236, 0.6264, 0.2946], ["Si", 0.8764, 0.8736, 0.2946], ["Si", 0.9986, 0.0014, 0.2535], ["Si", 0.2514, 0.2486, 0.2535], ["Si", 0.9986, 0.5014, 0.2535], ["Si", 0.2514, 0.7486, 0.2535], ["Si", 0.4986, 0.0014, 0.2535], ["Si", 0.7514, 0.2486, 0.2535], ["Si", 0.4986, 0.5014, 0.2535], ["Si", 0.7514, 0.7486, 0.2535], ["Ge", 0.1236, 0.3736, 0.2114], ["Si", 0.3764, 0.1264, 0.2114], ["Ge", 0.1236, 0.8736, 0.2114], ["Si", 0.3764, 0.6264, 0.2114], ["Ge", 0.6236, 0.3736, 0.2114], ["Si", 0.8764, 0.1264, 0.2114], ["Ge", 0.6236, 0.8736, 0.2114], ["Si", 0.8764, 0.6264, 0.2114], ["Si", 0.9986, 0.2486, 0.1684], ["Ge", 0.2514, 0.0014, 0.1684], ["Si", 0.9986, 0.7486, 0.1684], ["Ge", 0.2514, 0.5014, 0.1684], ["Si", 0.4986, 0.2486, 0.1684], ["Ge", 0.7514, 0.0014, 0.1684], ["Si", 0.4986, 0.7486, 0.1684], ["Ge", 0.7514, 0.5014, 0.1684], ["Si", 0.1236, 0.1264, 0.1263], ["Si", 0.3764, 0.3736, 0.1263], ["Si", 0.1236, 0.6264, 0.1263], ["Si", 0.3764, 0.8736, 0.1263], ["Si", 0.6236, 0.1264, 0.1263], ["Si", 0.8764, 0.3736, 0.1263], ["Si", 0.6236, 0.6264, 0.1263], ["Si", 0.8764, 0.8736, 0.1263], ["Si", 0.9997, 0.0032, 0.0839], ["Si", 0.2479, 0.2505, 0.0832], ["Si", 0.9986, 0.5001, 0.0847], ["Si", 0.2474, 0.753, 0.0878], ["Si", 0.5017, 0.9993, 0.0861], ["Si", 0.7536, 0.2487, 0.0837], ["Si", 0.4978, 0.5011, 0.0851], ["Si", 0.7512, 0.747, 0.0845], ["Ge", 0.122, 0.3789, 0.0399], ["Si", 0.3773, 0.1206, 0.0451], ["Ge", 0.1248, 0.8721, 0.044], ["Si", 0.3708, 0.6324, 0.0479], ["Ge", 0.6186, 0.3718, 0.0431], ["Si", 0.8878, 0.1327, 0.04], ["Ge", 0.627, 0.8739, 0.0433], ["Si", 0.8718, 0.6209, 0.0425], ["Si", 0.9871, 0.2753, 0.9944], ["Ge", 0.2818, 0.969, 0.001], ["Si", 0.0067, 0.7379, 0.0045], ["Ge", 0.2283, 0.5408, 0.0], ["Si", 0.5125, 0.2261, 0.0036], ["Ge", 0.7384, 0.022, 0.9995], ["Si", 0.4883, 0.7544, 0.006], ["Ge", 0.7601, 0.476, 0.9967], ["O", 0.5446, 0.6525, 0.7827], ["Hf", 0.045, 0.4961, 0.7155], ["O", 0.4108, 0.0477, 0.585], ["Hf", 0.9945, 0.5571, 0.8573], ["O", 0.7119, 0.7679, 0.9122], ["O", 0.3634, 0.3618, 0.6687], ["O", 0.2751, 0.9382, 0.5209], ["Ge", 0.8852, 0.0324, 0.7377], ["Hf", 0.0973, 0.2148, 0.7658], ["Hf", 0.2798, 0.0924, 0.8343], ["O", 0.4778, 0.3042, 0.842], ["O", 0.0647, 0.2473, 0.9547], ["O", 0.1242, 0.1581, 0.8642], ["Hf", 0.5944, 0.7614, 0.7007], ["O", 0.627, 0.3891, 0.7819], ["Hf", 0.533, 0.4776, 0.8285], ["Hf", 0.9396, 0.7524, 0.6842], ["Hf", 0.8645, 0.8478, 0.9172], ["O", 0.902, 0.2133, 0.8867], ["O", 0.989, 0.0188, 0.5869], ["O", 0.9419, 0.5763, 0.6699], ["Hf", 0.7518, 0.4999, 0.6835], ["O", 0.9356, 0.2539, 0.8032], ["O", 0.3515, 0.9723, 0.6709], ["Hf", 0.4784, 0.2453, 0.7825], ["Hf", 0.945, 0.0959, 0.8398], ["O", 0.2576, 0.009, 0.9505], ["O", 0.2355, 0.535, 0.7255], ["O", 0.2663, 0.3552, 0.9031], ["O", 0.769, 0.0755, 0.4895], ["Hf", 0.2457, 0.509, 0.7918], ["O", 0.526, 0.88, 0.5276], ["O", 0.1611, 0.6433, 0.8562], ["O", 0.4017, 0.9903, 0.4564], ["Hf", 0.1105, 0.8217, 0.8671], ["O", 0.3316, 0.6212, 0.6466], ["O", 0.3692, 0.1189, 0.8872], ["O", 0.7468, 0.3029, 0.4626], ["O", 0.6376, 0.2231, 0.9127], ["O", 0.7204, 0.0375, 0.859], ["O", 0.7139, 0.9779, 0.5815], ["O", 0.4532, 0.1526, 0.724], ["Hf", 0.8115, 0.3879, 0.7906], ["Ge", 0.869, 0.914, 0.5879], ["O", 0.642, 0.616, 0.8547], ["O", 0.2819, 0.2151, 0.7879], ["Hf", 0.365, 0.918, 0.9108], ["Ge", 0.8667, 0.4922, 0.5838], ["O", 0.8877, 0.8287, 0.6314], ["Hf", 0.431, 0.2922, 0.9039], ["O", 0.5532, 0.8327, 0.6474], ["O", 0.7626, 0.0327, 0.7042], ["O", 0.1186, 0.4259, 0.8436], ["O", 0.3956, 0.852, 0.9835], ["O", 0.7212, 0.4936, 0.9436], ["Ge", 0.0228, 0.1825, 0.5781], ["O", 0.2966, 0.5407, 0.9527], ["O", 0.7461, 0.8311, 0.8078], ["O", 0.9652, 0.8973, 0.7279], ["O", 0.8846, 0.5371, 0.8116], ["O", 0.584, 0.1151, 0.6483], ["Hf", 0.7869, 0.3432, 0.9039], ["Hf", 0.5542, 0.9827, 0.6138], ["Ge", 0.4024, 0.873, 0.4951], ["O", 0.2708, 0.9182, 0.8537], ["O", 0.2459, 0.2248, 0.4608], ["O", 0.9487, 0.4675, 0.4618], ["O", 0.5651, 0.8894, 0.7467], ["O", 0.4089, 0.7327, 0.7136], ["O", 0.7928, 0.6497, 0.4605], ["O", 0.4002, 0.427, 0.7751], ["O", 0.8379, 0.0311, 0.7897], ["O", 0.7287, 0.3911, 0.8517], ["O", 0.6885, 0.3303, 0.6932], ["O", 0.8676, 0.444, 0.733], ["Hf", 0.3893, 0.5269, 0.6922], ["O", 0.2106, 0.1506, 0.712], ["O", 0.1054, 0.398, 0.7659], ["Hf", 0.71, 0.9237, 0.5145], ["O", 0.6443, 0.1565, 0.7677], ["O", 0.5368, 0.9721, 0.9205], ["O", 0.4653, 0.0754, 0.8099], ["O", 0.0513, 0.0228, 0.4589], ["O", 0.5146, 0.8497, 0.826], ["Ge", 0.632, 0.7349, 0.8199], ["O", 0.2298, 0.7783, 0.9145], ["Hf", 0.1975, 0.0736, 0.4853], ["O", 0.5666, 0.662, 0.9789], ["Hf", 0.1155, 0.8111, 0.7573], ["O", 0.6687, 0.8389, 0.4639], ["O", 0.2338, 0.8518, 0.6061], ["O", 0.1385, 0.621, 0.4404], ["Hf", 0.3089, 0.6125, 0.8969], ["O", 0.0998, 0.6372, 0.9869], ["O", 0.2583, 0.7023, 0.7811], ["Ge", 0.6553, 0.0648, 0.9073], ["O", 0.7729, 0.0104, 0.9441], ["O", 0.3344, 0.7512, 0.4683], ["O", 0.6188, 0.1294, 0.9928], ["O", 0.0896, 0.3671, 0.6737], ["O", 0.8523, 0.8425, 0.5401], ["O", 0.2899, 0.9356, 0.7545], ["Hf", 0.2418, 0.0101, 0.5818], ["O", 0.1434, 0.1263, 0.5385], ["Hf", 0.4146, 0.7973, 0.7741], ["Hf", 0.0942, 0.3088, 0.8946], ["O", 0.1701, 0.1587, 0.6143], ["O", 0.7562, 0.4849, 0.6239], ["O", 0.8872, 0.8646, 0.4374], ["O", 0.5763, 0.5718, 0.6925], ["O", 0.0219, 0.6663, 0.7399], ["O", 0.5008, 0.4756, 0.898], ["O", 0.9635, 0.7161, 0.8913], ["O", 0.9314, 0.8213, 0.9728], ["O", 0.1363, 0.7932, 0.6874], ["O", 0.3884, 0.3867, 0.4334], ["Hf", 0.6386, 0.1662, 0.703], ["O", 0.5867, 0.5091, 0.4617], ["O", 0.9524, 0.4419, 0.9024], ["O", 0.9732, 0.1577, 0.7258], ["O", 0.0939, 0.06, 0.7993], ["O", 0.0473, 0.814, 0.8109], ["O", 0.768, 0.7067, 0.702], ["Hf", 0.2195, 0.2615, 0.6629], ["O", 0.9751, 0.952, 0.8807], ["O", 0.443, 0.2826, 0.9657], ["O", 0.4488, 0.7291, 0.9043], ["O", 0.7688, 0.4817, 0.5388], ["O", 0.5982, 0.1225, 0.4383], ["Ge", 0.3346, 0.0466, 0.7172], ["Hf", 0.7672, 0.4792, 0.4801], ["Hf", 0.5997, 0.6287, 0.9185], ["O", 0.366, 0.5535, 0.8392], ["Hf", 0.6417, 0.9941, 0.8009], ["Hf", 0.2915, 0.7922, 0.6598], ["O", 0.8619, 0.3493, 0.9817]]}, "structure_after_r2scan": {"lattice_angstrom": [[10.99, 0.0, 0.0], [0.0, 10.99, 0.0], [0.0, 0.0, 32.637]], "sites_fractional": [["Si", 0.9737, 0.9709, 0.4183], ["Si", 0.288, 0.2791, 0.4201], ["Si", 0.0304, 0.5203, 0.4256], ["Si", 0.2467, 0.7133, 0.4271], ["Si", 0.5033, 0.0296, 0.4172], ["Si", 0.7341, 0.1619, 0.4503], ["Si", 0.5008, 0.4711, 0.4231], ["Si", 0.7473, 0.792, 0.432], ["Ge", 0.1278, 0.3737, 0.3832], ["Si", 0.3726, 0.1337, 0.3754], ["Ge", 0.132, 0.8627, 0.383], ["Si", 0.3869, 0.6164, 0.3812], ["Ge", 0.6211, 0.371, 0.374], ["Si", 0.8628, 0.1275, 0.3852], ["Ge", 0.6177, 0.8761, 0.3813], ["Si", 0.8806, 0.6136, 0.3852], ["Si", 0.9962, 0.2485, 0.3407], ["Ge", 0.2471, 0.9975, 0.3373], ["Si", 0.9954, 0.7475, 0.3392], ["Ge", 0.2522, 0.5, 0.3376], ["Si", 0.4987, 0.2466, 0.3336], ["Ge", 0.7489, 0.0021, 0.3379], ["Si", 0.4988, 0.7475, 0.338], ["Ge", 0.7566, 0.5018, 0.3374], ["Si", 0.1236, 0.1264, 0.2946], ["Si", 0.3764, 0.3736, 0.2946], ["Si", 0.1236, 0.6264, 0.2946], ["Si", 0.3764, 0.8736, 0.2946], ["Si", 0.6236, 0.1264, 0.2946], ["Si", 0.8764, 0.3736, 0.2946], ["Si", 0.6236, 0.6264, 0.2946], ["Si", 0.8764, 0.8736, 0.2946], ["Si", 0.9986, 0.0014, 0.2535], ["Si", 0.2514, 0.2486, 0.2535], ["Si", 0.9986, 0.5014, 0.2535], ["Si", 0.2514, 0.7486, 0.2535], ["Si", 0.4986, 0.0014, 0.2535], ["Si", 0.7514, 0.2486, 0.2535], ["Si", 0.4986, 0.5014, 0.2535], ["Si", 0.7514, 0.7486, 0.2535], ["Ge", 0.1236, 0.3736, 0.2114], ["Si", 0.3764, 0.1264, 0.2114], ["Ge", 0.1236, 0.8736, 0.2114], ["Si", 0.3764, 0.6264, 0.2114], ["Ge", 0.6236, 0.3736, 0.2114], ["Si", 0.8764, 0.1264, 0.2114], ["Ge", 0.6236, 0.8736, 0.2114], ["Si", 0.8764, 0.6264, 0.2114], ["Si", 0.9986, 0.2486, 0.1684], ["Ge", 0.2514, 0.0014, 0.1684], ["Si", 0.9986, 0.7486, 0.1684], ["Ge", 0.2514, 0.5014, 0.1684], ["Si", 0.4986, 0.2486, 0.1684], ["Ge", 0.7514, 0.0014, 0.1684], ["Si", 0.4986, 0.7486, 0.1684], ["Ge", 0.7514, 0.5014, 0.1684], ["Si", 0.1236, 0.1264, 0.1263], ["Si", 0.3764, 0.3736, 0.1263], ["Si", 0.1236, 0.6264, 0.1263], ["Si", 0.3764, 0.8736, 0.1263], ["Si", 0.6236, 0.1264, 0.1263], ["Si", 0.8764, 0.3736, 0.1263], ["Si", 0.6236, 0.6264, 0.1263], ["Si", 0.8764, 0.8736, 0.1263], ["Si", 0.999, 0.0041, 0.0832], ["Si", 0.2467, 0.2505, 0.0834], ["Si", 0.9993, 0.4981, 0.0842], ["Si", 0.2468, 0.754, 0.0884], ["Si", 0.5016, 0.9997, 0.0862], ["Si", 0.7541, 0.2498, 0.0826], ["Si", 0.4992, 0.5003, 0.0853], ["Si", 0.751, 0.7473, 0.0845], ["Ge", 0.1234, 0.3776, 0.0383], ["Si", 0.375, 0.1206, 0.0452], ["Ge", 0.1232, 0.8702, 0.0435], ["Si", 0.3712, 0.6329, 0.0492], ["Ge", 0.6165, 0.3711, 0.041], ["Si", 0.8896, 0.1355, 0.0373], ["Ge", 0.6274, 0.8755, 0.043], ["Si", 0.8705, 0.6191, 0.0425], ["Si", 0.9912, 0.2789, 0.9901], ["Ge", 0.2799, 0.969, 0.0017], ["Si", 0.0055, 0.734, 0.0045], ["Ge", 0.2292, 0.5442, 0.0023], ["Si", 0.5057, 0.2256, 0.0024], ["Ge", 0.733, 0.0276, 0.0001], ["Si", 0.4887, 0.7537, 0.0072], ["Ge", 0.7619, 0.4744, 0.9958], ["O", 0.5413, 0.6567, 0.7806], ["Hf", 0.0315, 0.494, 0.7166], ["O", 0.397, 0.0471, 0.5862], ["Hf", 0.9845, 0.5748, 0.8516], ["O", 0.7041, 0.7721, 0.9122], ["O", 0.3511, 0.3627, 0.6715], ["O", 0.2624, 0.9514, 0.5194], ["Ge", 0.8748, 0.0364, 0.7382], ["Hf", 0.0886, 0.2049, 0.7735], ["Hf", 0.2797, 0.0851, 0.8359], ["O", 0.4696, 0.3128, 0.8425], ["O", 0.0663, 0.2606, 0.9487], ["O", 0.1075, 0.1757, 0.8479], ["Hf", 0.5852, 0.7565, 0.7062], ["O", 0.615, 0.3928, 0.7802], ["Hf", 0.5263, 0.4824, 0.8269], ["Hf", 0.9303, 0.7512, 0.6885], ["Hf", 0.8586, 0.848, 0.9188], ["O", 0.8986, 0.2133, 0.8866], ["O", 0.9637, 0.0261, 0.5949], ["O", 0.9306, 0.5768, 0.6708], ["Hf", 0.7415, 0.5044, 0.6835], ["O", 0.9199, 0.2474, 0.8036], ["O", 0.3507, 0.9711, 0.6732], ["Hf", 0.4679, 0.2476, 0.7837], ["Hf", 0.9233, 0.086, 0.8405], ["O", 0.2552, 0.0032, 0.9508], ["O", 0.2212, 0.5417, 0.7271], ["O", 0.2527, 0.3911, 0.8981], ["O", 0.7466, 0.0615, 0.4869], ["Hf", 0.2347, 0.5098, 0.7907], ["O", 0.5104, 0.8748, 0.5285], ["O", 0.1595, 0.637, 0.8624], ["O", 0.4176, 0.9856, 0.4558], ["Hf", 0.1084, 0.8138, 0.8732], ["O", 0.3166, 0.6229, 0.6498], ["O", 0.334, 0.1518, 0.887], ["O", 0.7491, 0.2989, 0.4665], ["O", 0.6333, 0.2279, 0.9118], ["O", 0.7234, 0.0398, 0.8599], ["O", 0.6892, 0.9717, 0.5859], ["O", 0.4452, 0.1557, 0.7253], ["Hf", 0.799, 0.3838, 0.7901], ["Ge", 0.8478, 0.9175, 0.5943], ["O", 0.6343, 0.6172, 0.8547], ["O", 0.2763, 0.2045, 0.7887], ["Hf", 0.3625, 0.8941, 0.9153], ["Ge", 0.8475, 0.5376, 0.584], ["O", 0.8691, 0.8257, 0.6356], ["Hf", 0.4145, 0.3065, 0.9038], ["O", 0.5474, 0.8285, 0.6529], ["O", 0.7563, 0.0436, 0.7032], ["O", 0.1049, 0.4366, 0.8353], ["O", 0.3975, 0.8514, 0.9837], ["O", 0.7174, 0.4935, 0.9428], ["Ge", 0.007, 0.187, 0.5896], ["O", 0.3093, 0.5392, 0.9572], ["O", 0.7379, 0.8336, 0.8086], ["O", 0.9396, 0.8917, 0.7325], ["O", 0.8671, 0.5364, 0.8091], ["O", 0.5692, 0.1188, 0.6503], ["Hf", 0.7827, 0.3455, 0.9024], ["Hf", 0.5295, 0.9802, 0.621], ["Ge", 0.3895, 0.8789, 0.4954], ["O", 0.2645, 0.9145, 0.8595], ["O", 0.2378, 0.2161, 0.4617], ["O", 0.9449, 0.4768, 0.4629], ["O", 0.5551, 0.8949, 0.7493], ["O", 0.3962, 0.7328, 0.7169], ["O", 0.7928, 0.6464, 0.4279], ["O", 0.3873, 0.4249, 0.7728], ["O", 0.8198, 0.0336, 0.7893], ["O", 0.7175, 0.3893, 0.8507], ["O", 0.6798, 0.3342, 0.6905], ["O", 0.8557, 0.4399, 0.7326], ["Hf", 0.3775, 0.5271, 0.6947], ["O", 0.2008, 0.1469, 0.7149], ["O", 0.1029, 0.3815, 0.7613], ["Hf", 0.6928, 0.9209, 0.5209], ["O", 0.6338, 0.1605, 0.7686], ["O", 0.52, 0.9861, 0.9135], ["O", 0.4613, 0.0792, 0.8147], ["O", 0.027, 0.0252, 0.461], ["O", 0.5045, 0.8471, 0.8276], ["Ge", 0.6242, 0.7364, 0.8199], ["O", 0.2216, 0.7666, 0.9196], ["Hf", 0.1653, 0.0827, 0.4912], ["O", 0.5674, 0.6632, 0.9795], ["Hf", 0.087, 0.8205, 0.7669], ["O", 0.6853, 0.8003, 0.4758], ["O", 0.2274, 0.8552, 0.6094], ["O", 0.1393, 0.6165, 0.4398], ["Hf", 0.3051, 0.5935, 0.8984], ["O", 0.0979, 0.6329, 0.9862], ["O", 0.2393, 0.7112, 0.7837], ["Ge", 0.6502, 0.0697, 0.9073], ["O", 0.7629, 0.0093, 0.9445], ["O", 0.3186, 0.7578, 0.4688], ["O", 0.609, 0.1268, 0.9898], ["O", 0.0774, 0.3736, 0.6719], ["O", 0.8416, 0.851, 0.5449], ["O", 0.2894, 0.9428, 0.7586], ["Hf", 0.2288, 0.0119, 0.5851], ["O", 0.115, 0.1316, 0.544], ["Hf", 0.3986, 0.797, 0.7766], ["Hf", 0.0836, 0.3184, 0.8867], ["O", 0.16, 0.1542, 0.6196], ["O", 0.7402, 0.4994, 0.6221], ["O", 0.8754, 0.8654, 0.4298], ["O", 0.5639, 0.5701, 0.6936], ["O", 0.0094, 0.6668, 0.7417], ["O", 0.4875, 0.4842, 0.8979], ["O", 0.9557, 0.7126, 0.8956], ["O", 0.9276, 0.82, 0.9739], ["O", 0.1228, 0.8026, 0.6917], ["O", 0.3892, 0.3794, 0.4355], ["Hf", 0.6297, 0.1728, 0.7039], ["O", 0.5886, 0.5148, 0.4592], ["O", 0.9457, 0.4462, 0.8947], ["O", 0.9732, 0.1546, 0.7288], ["O", 0.0705, 0.0139, 0.7969], ["O", 0.0241, 0.7645, 0.8191], ["O", 0.757, 0.7006, 0.7048], ["Hf", 0.2062, 0.2639, 0.6677], ["O", 0.9734, 0.9498, 0.8821], ["O", 0.4342, 0.2818, 0.9645], ["O", 0.4423, 0.7237, 0.9063], ["O", 0.7648, 0.5016, 0.5344], ["O", 0.5975, 0.1372, 0.4317], ["Ge", 0.328, 0.0489, 0.7195], ["Hf", 0.7642, 0.4758, 0.4776], ["Hf", 0.5966, 0.6302, 0.9192], ["O", 0.3605, 0.5597, 0.8363], ["Hf", 0.6303, 0.9943, 0.8009], ["Hf", 0.2774, 0.792, 0.6648], ["O", 0.8643, 0.352, 0.978]]}, "definitions": "The barrier for holes is the channel's valence edge less the insulator's, and that for electrons is the insulator's conduction edge less the channel's. By our own rule, the glass's valence edge passes over one filled level for every 20 anions, which in oxides usually puts it 0.2 to 0.7 eV under the highest, and with nitrogen can put it further. Its conduction edge passes over up to as many empty levels that are spread over fewer than ten atoms.", "run_times": ["r²SCAN and HSE06 on the channel's crystal in our DFT code (8 atoms): 120 s on 16 vCPUs (Intel Xeon).", "melt, quench and vibrations of the glass with PET-MAD, 6 runs (105 atoms): 1,122 to 1,193 s each on 4 vCPUs (Intel Xeon).", "r²SCAN relaxation of the glass in our DFT code, 6 runs (105 atoms): 299 to 1,637 s each on 16 vCPUs (Intel Xeon).", "levels of the glass in our DFT code, once with HSE06 and twice with dielectric-dependent PBE0, 6 runs (105 atoms): 559 to 3,301 s each on 16 vCPUs (Intel Xeon).", "melt and quench of the insulator on the channel with PET-MAD, 10 runs (224 atoms): 537 to 1,112 s each on 16 vCPUs (AMD EPYC, Intel Xeon).", "r²SCAN relaxation of the stack in our DFT code, 10 runs (224 atoms): 245 to 516 s each on 16 vCPUs (AMD EPYC, Intel Xeon)."]}